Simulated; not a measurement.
{"formula": "Ba9Ca3Mo4N16", "space_group": "P2_1", "property": "band gap", "method": {"name": "HSE06, without phonons or spin–orbit coupling, but for the values that name the coupling", "program": "dft", "known_error": "In our tests on 150 semiconductors to which it gave 1 to 4 eV, HSE06 missed the measured gap by 0.3 eV on average, and was up to about 1 eV too narrow in ionic ones."}, "notes": ["Coordinates of k are in the reciprocal axes of the conventional cell."], "structure": {"cell": {"a": 10.038, "b": 10.481, "c": 12.045, "beta": 89.71}, "sites": [["Ba", "2a", 0.0441, 0, 0.1153], ["Ba", "2a", 0.0591, 0.4979, 0.3806], ["Ba", "2a", 0.125, 0.7039, 0.6458], ["Ba", "2a", 0.1328, 0.192, 0.8541], ["Ba", "2a", 0.2144, 0.1049, 0.3905], ["Ba", "2a", 0.3707, 0.2772, 0.1405], ["Ba", "2a", 0.3668, 0.7564, 0.3548], ["Ba", "2a", 0.4467, 0.4693, 0.8807], ["Ba", "2a", 0.4431, 0.9649, 0.6167], ["Ca", "2a", 0.2171, 0.6209, 0.1023], ["Ca", "2a", 0.2911, 0.3541, 0.6076], ["Ca", "2a", 0.2819, 0.8494, 0.8983], ["Mo", "2a", 0.0338, 0.3329, 0.1149], ["Mo", "2a", 0.0296, 0.8209, 0.3744], ["Mo", "2a", 0.4498, 0.6379, 0.6175], ["Mo", "2a", 0.4673, 0.1382, 0.8789], ["N", "2a", 0.0689, 0.4507, 0.6912], ["N", "2a", 0.0783, 0.9421, 0.8064], ["N", "2a", 0.0778, 0.7345, 0.9744], ["N", "2a", 0.0921, 0.2168, 0.5538], ["N", "2a", 0.1196, 0.2253, 0.2127], ["N", "2a", 0.1181, 0.7216, 0.2681], ["N", "2a", 0.165, 0.412, 0.0268], ["N", "2a", 0.1548, 0.8799, 0.4764], ["N", "2a", 0.3196, 0.5681, 0.5257], ["N", "2a", 0.3389, 0.0598, 0.9687], ["N", "2a", 0.3734, 0.7417, 0.7275], ["N", "2a", 0.3812, 0.2439, 0.7772], ["N", "2a", 0.4201, 0.5259, 0.1971], ["N", "2a", 0.4235, 0.7389, 0.0309], ["N", "2a", 0.4391, 0.2414, 0.4699], ["N", "2a", 0.4506, 0.008, 0.3194]], "relaxed_in": "r²SCAN", "starting_structure": "a calculated one from the Materials Project"}, "values": {"band_gap_eV": 3.04, "gap_type": "direct", "valence_top_at": "zone-boundary point k = (0, 0, 0.5)", "conduction_bottom_at": "zone-boundary point k = (0, 0, 0.5)", "least_direct_gap_eV": 3.04, "band_gap_with_spin_orbit_eV": 3.04}, "ground_state": {"method": "r²SCAN", "program": "dft", "energy_above_hull_meV_per_atom": 8, "band_gap_eV": 2.38, "magnetic_order": "none"}, "notes_on_the_results": {"notes": ["Spin–orbit coupling doesn't change the gap in r²SCAN on this structure, and so is taken not to change HSE06's."]}, "run_times": {"this_property": ["HSE06 single point with band energies (64 atoms, 4 k-points, bands at 5 k-points): 46 s on 32 vCPUs (AMD EPYC).", "r²SCAN+SOC single point with band energies (64 atoms, 8 k-points, with a search for the band edges over many further k-points): 32 min on 16 vCPUs (Intel Xeon).", "Together these used 9.0 vCPU-hours.", "Of these, the runs added for a study of the band edges with spin–orbit coupling (methods run: r²SCAN+SOC) used 8.6 vCPU-hours.", "A calculation may also rest on runs that weren't added for it."]}}